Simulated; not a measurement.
{"title": "On fluorinated β-Ga₂O₃(010), with 11.6 F per nm², one Ga atom takes 3 H in exchange for the surface's halide", "sort": "ligand exchange", "process": "A model of a step in thermal atomic layer etching. Materials and reagents are varied systematically, so this pair needn't be a known or workable etch.", "surface": "fluorinated β-Ga₂O₃(010), with 11.6 F per nm². The reacting atom is one of the top Ga atoms, chosen for its bonds to F. It starts with 3 F and 2 O as neighbours, of which no F is terminal.", "notation": "Each energy is that of its equation's right side less the left, so it's negative where energy is released. What isn't in square brackets is a gas.", "series": [{"series": "On fluorides and fluorinated surfaces, a metal atom takes 3 H in exchange for the surface's halide", "what_changes": "the surface", "here": "fluorinated β-Ga₂O₃(010), with 11.6 F per nm²"}, {"series": "On fluorinated β-Ga₂O₃(010), with 11.6 F per nm², one Ga atom takes 3 of an anionic ligand in exchange for the surface's halide", "what_changes": "the ligand", "here": "H"}, {"series": "On fluorinated β-Ga₂O₃(010), with 11.6 F per nm², one Ga atom takes one H after another", "what_changes": "their number", "here": 3}, {"series": "On fluorides and fluorinated surfaces, a metal atom takes as many H as its valence", "what_changes": "the surface", "here": "fluorinated β-Ga₂O₃(010), with 11.6 F per nm²"}], "method": {"slab": "The slab was cut from the bulk crystal, with 6 planes, of which the lowest 2 are held. Some of the top layer's O were each exchanged for two F, at places that were sought with the learned potential PET-MAD and ranked in r²SCAN+rVV10. Its back has the same ending, which is held too. For this record DFT relaxed all but the 48 held atoms of the slab's 136 (Ga₄₈O₅₆F₃₂), in a periodic cell of 11.59 by 12.21 Å at 104° (1.37 nm²) that is 30 Å high.", "dft": "Plane-wave PAW DFT in our DFT code, with a cutoff of 570 eV (around which the plane waves fade out), the Γ point alone, Gaussian smearing of 0.02 eV and a dipole correction. Each gas is one molecule in a box, at the same cutoff. Structures were converged on r²SCAN+rVV10's own forces, to 0.03 eV/Å unless a doubt says otherwise, by our optimiser, in which a learned potential only chooses the next point. Each energy is then a single point with a search for lower electronic states, magnetic ones included. The values in HSE06-D3(BJ), rev-vdW-DF2, RPBE and ωB97M-V are such single points on r²SCAN+rVV10's structures, and not those methods' own minima or saddles. RPBE has no dispersion term, so can put a state that dispersion binds, as it does a large adsorbed molecule, far too high.", "search": "Each changed surface was searched with the potential PET-MAD-S 1.6, learned from r²SCAN without spin, with D3(BJ) added, in 432 to 624 relaxations from random starts, short hot dynamics, ligands placed anew and hops of anions. Only forms in which every ligand is whole and bonded to the reacting atom, and no other metal atom has moved by over 1.6 Å, were counted. Those counts include a deeper search, from new starts and with more moves of anions, for the surface with 2 H on its Ga atom and 2 F fewer and the surface without its Ga atom and 3 F. The vacancy was also searched without the limit on moves. Molecules' shapes and spins were searched with the learned potential OrbMol-v2. DFT relaxed the lowest one or few of each, and its own lowest is given. A lower form may exist."}, "known_errors": ["This sort missed our check against the temperatures at which chlorosilanes and TiCl₄ begin to etch fluoride powders, which tests only an order. Over 17 cases, the energy of an atom's whole removal from one flat face in r²SCAN+rVV10 put 28 of 38 like pairs (74%) in the measured order, where the mark was 75% and chance gives 50%. Those cases rest on seven slabs, and no other ligand or sort of surface was tested.", "A search with twice the effort and another seed led DFT to a form of one of the changed surfaces over 0.1 eV lower in 11 of 46 repeated cases (by up to 1.33 eV). Those repeats were made without any deeper search. On halides, slabs with 1.5 to 2.1 times the atoms changed 12 cases' energies by 0.076 eV on average (2.1% of their mean size), and by at most 0.22. VASP, on the same structures and where it found the same total moments, changed 26 cases' energies by 0.035 eV on average (1.3% of their mean size), and by at most 0.18. A finer k-mesh changed 24 cases' energies by 0.007 eV on average (0.2% of their mean size), and by at most 0.08.", "With two or more ligands on the atom, one search alone can miss a far lower form. ", "Molecules and crystals passed our check of the changes between like cases, against measured or tabulated enthalpies, which include the vibrations that these energies lack. r²SCAN+rVV10's mean errors, with their shares of the enthalpies' mean size, were 0.17 eV (5%) for 19 sublimations of halides, 0.10 eV (9%) for 13 gaseous dimers and adducts, 0.31 eV (33%) for 9 gas reactions that each exchange two to four F for Cl (half of it from InF₃ alone) and 0.33 eV (35%) for 4 reactions that form gaseous acetylacetonates. In the first two groups its values mostly lie above the enthalpies. On r²SCAN+rVV10's structures the four shares were 4, 8, 50 and 52% in HSE06-D3(BJ); 11, 10, 39 and 46% in rev-vdW-DF2; 43, 42, 41 and 53% in RPBE; 4, 5, 35 and 24% in ωB97M-V.", "Energies are electronic ones, extrapolated to no smearing, with no zero-point, thermal or entropy terms and no spin–orbit coupling. They hold for this slab and coverage, and the slab's size wasn't varied for this case.", "These are differences between minima. No barrier was calculated, nor any decomposition of the ligands, and each gas is the one written molecule, though some would condense or form larger ones."], "values": [{"quantity": "energy for the atom to leave as its plain halide", "definition": "[the starting surface] → [the surface without its Ga atom and 3 F] + GaF₃", "eV": {"r²SCAN+rVV10": 4.97, "HSE06-D3(BJ)": 4.35, "rev-vdW-DF2": 3.98, "RPBE": 2.21, "ωB97M-V": 4.9}, "agreement": "The 4 methods with dispersion agree on the sign, and span 0.99 eV, or 20% of r²SCAN+rVV10's value. RPBE, without dispersion, has the same sign as r²SCAN+rVV10."}, {"quantity": "energy of the whole removal from this site", "definition": "[the starting surface] + 3 H₂ → [the surface without its Ga atom and 3 F] + GaH₃ + 3 HF", "eV": {"r²SCAN+rVV10": 6.92, "HSE06-D3(BJ)": 5.87, "rev-vdW-DF2": 5.83, "RPBE": 3.86, "ωB97M-V": 6.55}, "agreement": "The 4 methods with dispersion agree on the sign, and span 1.09 eV, or 16% of r²SCAN+rVV10's value. RPBE, without dispersion, has the same sign as r²SCAN+rVV10."}, {"quantity": "energy of the vacancy's healing", "definition": "[the surface without its Ga atom and 3 F] → [the surface without its Ga atom and 3 F, with its other metal atoms free to change sites]", "eV": {"r²SCAN+rVV10": -1.22, "HSE06-D3(BJ)": -1.05, "rev-vdW-DF2": -0.94, "RPBE": -0.64, "ωB97M-V": -1.12}, "agreement": "The 4 methods with dispersion agree on the sign, and span 0.28 eV, or 23% of r²SCAN+rVV10's value. RPBE, without dispersion, has the same sign as r²SCAN+rVV10."}, {"quantity": "dimerisation energy of the product", "definition": "2 GaH₃ → (GaH₃)₂", "eV": {"r²SCAN+rVV10": -1.36, "HSE06-D3(BJ)": -1.25, "rev-vdW-DF2": -1.16, "RPBE": -0.95, "ωB97M-V": -1.11}, "agreement": "The 4 methods with dispersion agree on the sign, and span 0.25 eV, or 18% of r²SCAN+rVV10's value. RPBE, without dispersion, has the same sign as r²SCAN+rVV10."}, {"quantity": "energy of the whole removal from this site by that reagent", "definition": "[the starting surface] + 3 SiH₄ → [the surface without its Ga atom and 3 F] + GaH₃ + 3 SiH₃F", "eV": {"r²SCAN+rVV10": 3.45, "HSE06-D3(BJ)": 2.87, "rev-vdW-DF2": 2.53, "RPBE": 0.94, "ωB97M-V": 3.24}, "agreement": "The 4 methods with dispersion agree on the sign, and span 0.92 eV, or 27% of r²SCAN+rVV10's value. RPBE, without dispersion, has the same sign as r²SCAN+rVV10."}], "notes": ["In 144 relaxations, from the site as it was prepared, the potential found no minimum for the Ga atom with 3 H on it, or for a state on the way to it. Most often a ligand broke up or bonded to another atom than a metal's. So the values that need it aren't given.", "In the search for the surface with 2 H on its Ga atom and 2 F fewer, the learned potential met a form 1.27 eV below its own lowest, in which a ligand broke up or bonded to another atom than a metal's, and which DFT didn't calculate. That form was passed over, so the state may be metastable.", "With 2 H, 2 of the surface's own F have gone to new sites, and that state's energy includes this, on which the methods can differ much.", "The energies of leaving and removal are to the vacancy at the atom's own site. Adding the energy of healing gives them once its neighbours have moved."], "states": {"about": "All of these are r²SCAN+rVV10's, unless a key names another method. An atom's number is its place in the cell, and a bonded neighbour is any atom within about 1.3 times the sum of the covalent radii. A slab's gap and edges are those of the whole thin slab at its k-points, surface states and underside included, so they aren't the material's own. Where a molecule has no bound empty level, its LUMO is a state of its box. The dipole is the whole cell's, and is positive where its positive end is on top. Numbers differ from state to state. Positions are those of the reacting atom, its ligands and their bonded neighbours, or of the atoms around a vacancy, with the vacuum along +z.", "each": [{"state": "the starting surface", "formula": "Ga₄₈O₅₆F₃₂", "bonded_neighbours_Å": {"Ga125": "O102 1.85, O116 1.87, F109 1.93, F131 1.94, F129 1.98"}, "bonds_that_tie_it_to_the_surface_Å": {"Ga125": [1.85, 1.87, 1.93, 1.94, 1.98]}, "bader_charges_e": {"Ga125": 2.11}, "gap_eV": {"r²SCAN+rVV10": 3.34, "HSE06-D3(BJ)": 4.58}, "band_edges_from_the_vacuum_eV": {"r²SCAN+rVV10": {"highest_filled": -8.92, "lowest_empty": -5.59}, "HSE06-D3(BJ)": {"highest_filled": -9.83, "lowest_empty": -5.24}}, "dipole_e_Å": 0.0, "positions_Å": "O102 4.33 -0.01 13.62; F109 5.69 2.14 14.81; O116 2.88 2.11 14.84; Ga125 4.26 0.91 15.23; F129 5.79 0.00 16.08; F131 2.89 0.00 16.27"}, {"state": "the surface with 2 H on its Ga atom and 2 F fewer", "formula": "Ga₄₈H₂O₅₆F₃₀", "other_starts_relaxed_by_dft_lie_higher_by_eV": [0.0], "bonded_neighbours_Å": {"Ga123": "H135 1.52, H136 1.73, O114 1.87, O102 1.92"}, "bonds_that_tie_it_to_the_surface_Å": {"Ga123": [1.87, 1.92]}, "ligands'_bonds_to_metal_atoms_Å": ["H: H135–Ga123 1.52", "H: H136–Ga97 1.80, H136–Ga123 1.73"], "rise_from_its_starting_place_Å": 0.02, "bader_charges_e": {"Ga123": 1.53, "H135": -0.25, "H136": -0.47, "sum over the ligands": -0.72}, "gap_eV": {"r²SCAN+rVV10": 3.3, "HSE06-D3(BJ)": 4.31}, "dipole_e_Å": -0.48}, {"state": "H₂", "formula": "H₂", "bonded_neighbours_Å": {"H1": "H2 0.74"}, "bader_charges_e": {"H1": 0.0, "H2": 0.0}}, {"state": "HF", "formula": "HF", "bonded_neighbours_Å": {"H1": "F2 0.92"}, "bader_charges_e": {"H1": 0.72, "F2": -0.72}}, {"state": "the surface without its Ga atom and 3 F", "formula": "Ga₄₇O₅₆F₂₉", "other_starts_relaxed_by_dft_lie_higher_by_eV": [0.31], "bonded_neighbours_Å": {"Ga125": "F129 1.74, O103 1.90, O102 1.94, O115 1.96, O113 2.07", "O115": "Ga117 1.78, Ga99 1.89, Ga125 1.96", "O102": "Ga81 1.84, Ga98 1.87, Ga125 1.94", "Ga117": "F131 1.72, F110 1.94, O115 1.78, O90 1.88", "F129": "Ga125 1.74", "F127": "Ga124 1.72", "Ga97": "O112 1.91, O101 1.92, O85 1.93, O105 2.07, O73 2.13, F110 1.94", "Ga124": "F127 1.72, F109 1.87, O114 1.83, O101 1.87"}, "gap_eV": {"r²SCAN+rVV10": 3.19, "HSE06-D3(BJ)": 4.46}, "dipole_e_Å": -0.48, "positions_Å": "Ga97 4.27 13.74 13.60; O102 1.35 11.76 13.66; O115 -0.17 13.72 14.86; Ga117 1.11 14.94 15.05; Ga124 4.48 10.82 15.21; Ga125 -0.06 11.77 14.98; F127 4.19 11.77 16.62; F129 -0.16 11.69 16.72"}, {"state": "GaH₃", "formula": "GaH₃", "bonded_neighbours_Å": {"Ga1": "H3 1.55, H2 1.55, H4 1.55"}, "bader_charges_e": {"Ga1": 1.14, "H2": -0.38, "H3": -0.38, "H4": -0.38}, "homo_lumo_gap_eV": {"r²SCAN+rVV10": 5.38, "HSE06-D3(BJ)": 6.02}, "positions_Å": "Ga1 8.04 7.76 8.16; H2 8.12 7.05 6.79; H3 7.01 7.30 9.22; H4 8.99 8.95 8.47"}, {"state": "GaF₃", "formula": "GaF₃", "bonded_neighbours_Å": {"Ga1": "F4 1.72, F2 1.72, F3 1.72"}, "bader_charges_e": {"Ga1": 2.07, "F4": -0.69}}, {"state": "the surface without its Ga atom and 3 F, with its other metal atoms free to change sites", "formula": "Ga₄₇O₅₆F₂₉", "other_starts_relaxed_by_dft_lie_higher_by_eV": [0.27, 0.5], "bonded_neighbours_Å": {"Ga124": "O112 1.88, O114 1.89, O102 1.91, O103 1.95, F127 1.94", "O114": "Ga116 1.81, Ga124 1.89, Ga99 1.94", "O102": "Ga81 1.82, Ga98 1.89, Ga124 1.91", "Ga116": "F130 1.72, F126 1.92, O114 1.81, O90 1.85", "F127": "Ga125 1.87, Ga124 1.94", "Ga97": "O85 1.89, O111 1.89, O101 1.93, O105 2.02, O73 2.20, F126 1.94", "Ga98": "O86 1.87, O112 1.88, O102 1.89, O107 1.96, O74 1.98", "Ga125": "F128 1.86, F127 1.87, F110 1.90, F109 1.90, O103 2.02, O104 2.03"}, "gap_eV": {"r²SCAN+rVV10": 3.37, "HSE06-D3(BJ)": 4.61}, "dipole_e_Å": -0.31}, {"state": "(GaH₃)₂", "formula": "Ga₂H₆", "bonded_neighbours_Å": {"Ga1": "H4 1.53, H3 1.53, H7 1.73, H2 1.73", "Ga5": "H8 1.53, H6 1.53, H7 1.73, H2 1.73"}, "bader_charges_e": {"Ga1": 1.14, "Ga5": 1.14, "H8": -0.35}}, {"state": "SiH₄", "formula": "SiH₄", "bonded_neighbours_Å": {"Si1": "H2 1.48, H4 1.48, H3 1.48, H5 1.48"}, "bader_charges_e": {"Si1": 2.77, "H5": -0.69}}, {"state": "SiH₃F", "formula": "SiH₃F", "bonded_neighbours_Å": {"Si1": "H3 1.48, H2 1.48, H4 1.48, F5 1.60"}, "bader_charges_e": {"Si1": 2.96, "H4": -0.7, "F5": -0.87}}]}, "run_times": ["r²SCAN+rVV10 relaxation in our DFT code, with the learned potential PET-MAD choosing the steps, 10 runs (132 to 136 atoms): 33 to 250 s each on 16 vCPUs (AMD EPYC, Intel Xeon).", "r²SCAN+rVV10 single point in our DFT code, with a search for lower electronic states, 10 runs (132 to 136 atoms): 56 to 127 s each on 16 vCPUs (AMD EPYC, Intel Xeon).", "search for low forms with the learned potential PET-MAD and D3(BJ), 6 runs (132 to 136 atoms): 532 to 3,575 s each on 16 vCPUs (AMD EPYC, Intel Xeon).", "search for low forms with the learned potential PET-MAD and D3(BJ), 3 runs (132 to 136 atoms): 1,759 to 1,982 s each on 32 vCPUs (AMD EPYC, Intel Xeon).", "rev-vdW-DF2 single point in our DFT code, with a search for lower electronic states, 4 runs (132 to 136 atoms): 44 to 87 s each on 16 vCPUs (AMD EPYC).", "RPBE single point in our DFT code, with a search for lower electronic states, 4 runs (132 to 136 atoms): 32 to 75 s each on 16 vCPUs (AMD EPYC, Intel Xeon).", "HSE06-D3(BJ) single point in our DFT code, with a search for lower electronic states, 4 runs (132 to 136 atoms): 14 to 20 s each on one H200.", "ωB97M-V single point in our DFT code, with a search for lower electronic states, 4 runs (132 to 136 atoms): 28 to 46 s each on one H200.", "search for a molecule's low forms with the learned potential OrbMol-v2, 7 runs (2 to 7 atoms): 10 to 20 s each on 8 vCPUs (AMD EPYC, Intel Xeon).", "r²SCAN+rVV10 relaxation of a molecule in our DFT code, with the learned potential OrbMol-v2 choosing the steps, 7 runs (2 to 8 atoms): 10 to 37 s each on 16 vCPUs (AMD EPYC, Intel Xeon).", "r²SCAN+rVV10 single point of a molecule in our DFT code, with a search for lower electronic states, 7 runs (2 to 8 atoms): 29 to 86 s each on 8 vCPUs (AMD EPYC).", "rev-vdW-DF2 single point of a molecule in our DFT code, with a search for lower electronic states, 7 runs (2 to 8 atoms): 16 to 39 s each on 8 vCPUs (AMD EPYC, Intel Xeon).", "RPBE single point of a molecule in our DFT code, with a search for lower electronic states, 7 runs (2 to 8 atoms): 8 to 18 s each on 8 vCPUs (AMD EPYC, Intel Xeon).", "HSE06-D3(BJ) single point of a molecule in our DFT code, with a search for lower electronic states, 7 runs (2 to 8 atoms): 19 to 53 s each on 8 vCPUs (AMD EPYC, Intel Xeon).", "ωB97M-V single point of a molecule in our DFT code, with a search for lower electronic states, 7 runs (2 to 8 atoms): 61 to 215 s each on 8 vCPUs (AMD EPYC)."]}